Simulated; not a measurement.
{"formula": "SrNi(CN)4·5H2O", "space_group": "C2/m", "property": "band gap under pressure", "method": {"name": "r²SCAN+rVV10, from cells of slightly less and more volume with the shape and atoms relaxed, at 0 K", "program": "dft", "known_error": "In our tests of r²SCAN on nine mostly stiff crystals without moments, the gap's dE/d ln V was on average 1.0 eV from the measured one and its dE/dP 7 meV per GPa, though a soft crystal's error per GPa can be many times that."}, "notes": ["Its molecules, chains or layers are only weakly bound to one another, so the modulus, and any slope per GPa, is rough.", "The remaining notes are on the crystal's structure and ground state.", "The gap in r²SCAN+rVV10 is typically 20 to 30% too narrow, by our tests."], "caution": "Some of these results are doubtful; see the notes after them.", "structure": {"cell": {"a": 10.313, "b": 15.148, "c": 6.834, "beta": 97.14}, "sites": [["Sr", "4g", 0, 0.3716, 0], ["Ni", "2a", 0, 0, 0], ["Ni", "2c", 0, 0, 0.5], ["C", "4g", 0, 0.1208, 0], ["C", "4h", 0, 0.121, 0.5], ["C", "4i", 0.173, 0, 0.4742], ["C", "4i", 0.1732, 0, 0.9655], ["O", "4i", 0.4934, 0, 0.2514], ["O", "8j", 0.1534, 0.3193, 0.3156], ["O", "8j", 0.188, 0.3232, 0.8021], ["N", "4g", 0, 0.1975, 0], ["N", "4h", 0, 0.1978, 0.5], ["N", "4i", 0.2845, 0, 0.9508], ["N", "4i", 0.2849, 0, 0.4653], ["H", "4i", 0.4165, 0, 0.3229], ["H", "4i", 0.4297, 0, 0.6496], ["H", "8j", 0.1024, 0.2789, 0.3889], ["H", "8j", 0.1902, 0.3619, 0.4124], ["H", "8j", 0.2157, 0.2641, 0.7694], ["H", "8j", 0.2693, 0.3534, 0.8428]], "relaxed_in": "r²SCAN+rVV10", "starting_structure": "a measured one from the Crystallography Open Database"}, "values": {"gap_slope_with_pressure_meV_per_GPa": null, "gap_slope_with_log_volume_eV": null, "least_direct_gap_slope_with_log_volume_eV": null, "hydrostatic_bulk_modulus_GPa": 19.5}, "ground_state": {"method": "r²SCAN+rVV10", "program": "dft", "energy_above_hull_meV_per_atom": 178, "band_gap_eV": 2.12, "magnetic_order": "none"}, "notes_on_the_results": {"notes": ["With 2% less and more volume (steps of 0.02 in ln V), and the shape and atoms relaxed, the pressure changes by +0.42 and −0.36 GPa, which is a bulk modulus of 19.5 GPa. Each 1% of volume changes a by 0.20%, b by 0.11% and c by 0.50%, and the angles too.", "The r²SCAN+rVV10 gap changes by +27 meV when squeezed and by −9 meV when stretched. Those make no single slope. The squeezed side alone gives a dE/d ln V of −1.35 eV and the stretched side −0.47, and neither counts as a result.", "The least direct gap changes by +27 meV when squeezed and by −9 meV when stretched. Those make no single slope. The squeezed side alone gives a dE/d ln V of −1.35 eV and the stretched side −0.47, and neither counts as a result.", "The remaining notes are on the crystal's structure and ground state.", "Its volume ends 5% smaller than in the measured structure from which it began. The calculation leaves out thermal and zero-point expansion."]}, "run_times": {"this_property": ["r²SCAN+rVV10 relaxation in a fixed cell, 9 runs (50 atoms, 80 k-points): from 18 s (1 step) to 62 s (6 steps) on 16 vCPUs (AMD EPYC), summing to 5.8 min.", "r²SCAN+rVV10 single point with band energies, 3 runs (50 atoms, 24 k-points, bands at 52 k-points): 17 to 24 s each on 16 vCPUs (AMD EPYC), summing to 64 s.", "Together these used 1.8 vCPU-hours."]}}